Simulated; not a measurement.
{"series": "Mn (in place of Cu) paired with another guest in CuAl₂", "what_changes": "the other guest", "about": "These values are gathered from the members' own records, and the series may have further members that aren't given here. A pair of members is compared in the methods that have both. The methods disagree on it if two put it in opposite orders, each by more than any stated margin, and it's otherwise too close to tell if one is within that margin. Signs are counted likewise. A percentage is null where the mean size is within the margin. Agreement between methods doesn't show that they're right.", "quantities": [{"quantity": "the greatest binding energy among the forms calculated, positive where the two attract, in eV", "methods_and_checks": ["Plane-wave PAW DFT in VASP 6.6.1, at 0 K and with no zero-point energy, in one periodic supercell of the ideal crystal. The learned potential PET-MAD proposed starts, and r²SCAN relaxed them. PBEsol and RPBE are single points on those structures, scaled to each one's own volume, and might themselves prefer others. All three share r²SCAN's corrections for a denser k-mesh and for elastic images. Against five measured pairs of substitutional metals in Cu and Ag, r²SCAN's mean error is 0.03 eV (29%), and it missed our mark on their differences, so close members may be out of order. It binds six measured pairs with interstitial guests in Nb and Ta 8 to 80% too weakly, which met our mark for two interstitials, and missed it for an interstitial with a substitutional guest. Compounds haven't been checked. In three tests in Al and Cu, a larger cell moved r²SCAN's values by 0.001 to 0.08 eV (2 to 60%)."], "members": [{"member": "C (between the sites)", "note": "r²SCAN's are 2.15 Å apart. Its own record lists doubts.", "r²SCAN": 0.43, "PBEsol": 0.46, "RPBE": 0.336}, {"member": "F (between the sites)", "note": "r²SCAN's are 3.31 Å apart. Its own record lists doubts.", "r²SCAN": 0.013, "PBEsol": 0.002, "RPBE": 0.007}, {"member": "H (between the sites)", "note": "r²SCAN's are 3.39 Å apart. Its own record lists doubts.", "r²SCAN": 0.029, "PBEsol": 0.327, "RPBE": 0.1}, {"member": "Mn (in place of Cu)", "note": "r²SCAN's are 2.33 Å apart. Its own record lists doubts.", "r²SCAN": 0.212, "PBEsol": 0.371, "RPBE": 0.242}, {"member": "N (between the sites)", "note": "r²SCAN's are 3.87 Å apart. Its own record lists doubts.", "r²SCAN": 0.028, "PBEsol": 0.055, "RPBE": 0.04}, {"member": "O (between the sites)", "note": "r²SCAN's are 3.84 Å apart. Its own record lists doubts.", "r²SCAN": 0.076, "PBEsol": 0.105, "RPBE": 0.083}], "agreement": {"margin": 0.02, "all methods": {"on_each_member's_sign": {"agree": 5, "disagree": 0, "too_close_to_tell": 1}, "on_each_pair's_order": {"agree": 11, "disagree": 1, "too_close_to_tell": 3}}, "PBEsol against r²SCAN": {"on_each_member's_sign": {"agree": 5, "disagree": 0, "too_close_to_tell": 1}, "on_each_pair's_order": {"agree": 11, "disagree": 1, "too_close_to_tell": 3}, "mean_difference": 0.0887, "mean_absolute_difference_as_percent_of_the_mean_size": 70.3, "mean_absolute_difference_in_changes_between_members_as_percent_of_their_mean_size": 72.4}, "RPBE against r²SCAN": {"on_each_member's_sign": {"agree": 5, "disagree": 0, "too_close_to_tell": 1}, "on_each_pair's_order": {"agree": 11, "disagree": 0, "too_close_to_tell": 4}, "mean_difference": 0.00333, "mean_absolute_difference_as_percent_of_the_mean_size": 27.9, "mean_absolute_difference_in_changes_between_members_as_percent_of_their_mean_size": 34.9}}}, {"quantity": "the binding energy of the closest form calculated (r²SCAN's lowest of any within 0.15 Å of the least distance), positive where the two attract, in eV", "methods_and_checks": ["Plane-wave PAW DFT in VASP 6.6.1, at 0 K and with no zero-point energy, in one periodic supercell of the ideal crystal. The learned potential PET-MAD proposed starts, and r²SCAN relaxed them. PBEsol and RPBE are single points on those structures, scaled to each one's own volume, and might themselves prefer others. All three share r²SCAN's corrections for a denser k-mesh and for elastic images. Against five measured pairs of substitutional metals in Cu and Ag, r²SCAN's mean error is 0.03 eV (29%), and it missed our mark on their differences, so close members may be out of order. It binds six measured pairs with interstitial guests in Nb and Ta 8 to 80% too weakly, which met our mark for two interstitials, and missed it for an interstitial with a substitutional guest. Compounds haven't been checked. In three tests in Al and Cu, a larger cell moved r²SCAN's values by 0.001 to 0.08 eV (2 to 60%)."], "members": [{"member": "C (between the sites)", "note": "r²SCAN's are 2.15 Å apart. Its own record lists doubts.", "r²SCAN": 0.43, "PBEsol": 0.46, "RPBE": 0.336}, {"member": "F (between the sites)", "note": "r²SCAN's are 3.31 Å apart. Its own record lists doubts.", "r²SCAN": 0.013, "PBEsol": 0.002, "RPBE": 0.007}, {"member": "H (between the sites)", "note": "r²SCAN's are 1.60 Å apart. Its own record lists doubts.", "r²SCAN": -0.007, "PBEsol": 0.327, "RPBE": 0.1}, {"member": "Mn (in place of Cu)", "note": "r²SCAN's are 2.33 Å apart. Its own record lists doubts.", "r²SCAN": 0.212, "PBEsol": 0.371, "RPBE": 0.242}, {"member": "N (between the sites)", "note": "r²SCAN's are 2.98 Å apart. Its own record lists doubts.", "r²SCAN": -0.045, "PBEsol": -0.136, "RPBE": -0.09}, {"member": "O (between the sites)", "note": "r²SCAN's are 3.12 Å apart. Its own record lists doubts.", "r²SCAN": -0.063, "PBEsol": -0.074, "RPBE": -0.053}], "agreement": {"margin": 0.02, "all methods": {"on_each_member's_sign": {"agree": 4, "disagree": 0, "too_close_to_tell": 2}, "on_each_pair's_order": {"agree": 13, "disagree": 0, "too_close_to_tell": 2}}, "PBEsol against r²SCAN": {"on_each_member's_sign": {"agree": 4, "disagree": 0, "too_close_to_tell": 2}, "on_each_pair's_order": {"agree": 13, "disagree": 0, "too_close_to_tell": 2}, "mean_difference": 0.0683, "mean_absolute_difference_as_percent_of_the_mean_size": 82.6, "mean_absolute_difference_in_changes_between_members_as_percent_of_their_mean_size": 82.2}, "RPBE against r²SCAN": {"on_each_member's_sign": {"agree": 4, "disagree": 0, "too_close_to_tell": 2}, "on_each_pair's_order": {"agree": 13, "disagree": 0, "too_close_to_tell": 2}, "mean_difference": 0.000333, "mean_absolute_difference_as_percent_of_the_mean_size": 37.9, "mean_absolute_difference_in_changes_between_members_as_percent_of_their_mean_size": 38.3}}}]}